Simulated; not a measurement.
{"formula": "MgInNpCl6", "space_group": "P-31c", "property": "effective masses", "method": {"name": "r²SCAN+rVV10 without spin–orbit coupling or phonons, as the bare bands' conductivity masses, averaged over each edge's carriers at 300 K", "program": "The DFT code and BoltzTraP2 26.3.1"}, "notes": ["A carrier's mass is the harmonic mean over directions.", "The distance to the next band is the least at one k-point, among the states within 0.1 eV of the edge.", "A density-of-states mass is that of one band with both spins which would hold as many carriers.", "The moments are held in their order, which a real crystal may have lost at 300 K. Another order, even of nearly the same energy, can halve or double a heavy mass.", "Values are capped at 50 mₑ. A heavier mass is only rough, and the interpolation's noise can make it far too light.", "In reality an actinide's 5f bands are much changed by spin–orbit coupling and by correlation, which are left out, so the figures for any edge that is made of them are only a rough guide.", "Coordinates of k are in the reciprocal axes of the conventional cell.", "The remaining notes are on the crystal's structure and ground state.", "A partly filled 5f shell has several states in r²SCAN, and a calculation can end in one that is up to 0.1 eV per atom above the lowest, with another gap and another ranking of the magnetic orders.", "The ground state's moments on neptunium are the spins alone, without the orbital moments that spin–orbit coupling brings. The real moments on neptunium, and their order, may be quite different, or they may vanish.", "r²SCAN puts the filled 5f levels of neptunium too high and the empty ones too low, so the real gap may be much wider than r²SCAN's, as it was by 1.5 to 2 eV in our tests of three dioxides.", "With spin–orbit coupling a gap in r²SCAN+rVV10 is usually too narrow, so it needn't be nearer the real one than the gap without.", "r²SCAN+rVV10 can choose the wrong magnetic order, or give one to a crystal that really has none."], "caution": "Some of these results are doubtful; see the notes after them.", "structure": {"cell": {"a": 6.933, "c": 12.908}, "sites": [["Mg", "2c", "1/3", "2/3", 0.25], ["In", "2b", 0, 0, 0], ["Np", "2d", "2/3", "1/3", 0.25], ["Cl", "12i", 0.0264, 0.3853, 0.1373]], "relaxed_in": "r²SCAN+rVV10", "starting_structure": "a calculated one from the Alexandria database"}, "values": {"electron_mass_mₑ": "over 50", "electron_masses_by_direction_mₑ": {"in the ab plane": "over 50", "along c": "over 50"}, "electron_density_of_states_mass_mₑ": 24, "effective_density_of_conduction_states_at_300_K_per_cm3": 3e+21, "conduction_bottom_at": "near k = (0.61, −0.28, 0.42)", "distance_to_the_next_conduction_band_of_its_spin_eV": 0.0, "distance_to_the_conduction_bottom_of_the_other_spin_eV": 0.83, "hole_mass_mₑ": 28, "hole_masses_by_direction_mₑ": {"in the ab plane": 21, "along c": "over 50"}, "hole_density_of_states_mass_mₑ": 15, "effective_density_of_valence_states_at_300_K_per_cm3": 1.5e+21, "valence_top_at": "near k = (0.13, 0.13, 0.11)", "distance_to_the_next_valence_band_of_its_spin_eV": 0.0, "distance_to_the_valence_top_of_the_other_spin_eV": 0.91}, "ground_state": {"method": "r²SCAN+rVV10", "program": "dft", "energy_above_hull_meV_per_atom": 89, "magnetic_order": "ferromagnetic", "kind_of_order_is_decided_in_this_method": false}, "notes_on_the_results": {"notes": ["Electrons, whose edge lies at a point near k = (0.61, −0.28, 0.42): 83 mₑ in the ab plane and 460 along c, with a harmonic mean of 110. Their density-of-states mass, that of one band with both spins which would hold as many carriers as all their valleys do, is 24.3 mₑ. Two bands of one spin meet at the edge, to within 5 meV. The other spin's edge lies about 0.83 eV higher.", "Holes, whose edge lies at a point near k = (0.13, 0.13, 0.11): 20.6 mₑ in the ab plane and 86 along c, with a harmonic mean of 27.5. Their density-of-states mass, that of one band with both spins which would hold as many carriers as all their valleys do, is 15.0 mₑ. At the edge's own wavevector, the next band of its spin lies 0.02 eV lower. Among the states within 0.1 eV of the edge, that vertical distance falls to zero. The other spin's edge lies about 0.91 eV lower.", "The gap of these bands, 1.96 eV, is well under HSE06's, 3.83, so their edges may be other states than the real ones, or have other shapes.", "The interpolation failed our checks on a uniform k-mesh of 144 points, so these masses are from one of 324, with any finer points near the band edges.", "The remaining notes are on the crystal's structure and ground state.", "The magnetic order is undecided, since the lowest states are too close to rank with confidence."], "on_the_method": {"known_error": "We have no test on magnets or on bands as narrow as its electrons' and holes', whose masses depend strongly on the functional, and whose real carriers often hop as small polarons."}}, "run_times": {"this_property": ["r²SCAN+rVV10 single point with band energies, 10 runs (18 atoms, 75 k-points, spin-polarised): from 35 s (bands at 44 k-points) to 5.4 min (bands at 320 k-points) on 16 vCPUs, summing to 19 min.", "BoltzTraP2, band interpolation and Boltzmann transport, 2 runs (18 atoms, 14 bands): 4 s (24 irreducible k-points) and 5 s (189 irreducible k-points) on 4 vCPUs (Intel Xeon).", "Together these used 5.2 vCPU-hours."]}}